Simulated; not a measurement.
{"formula": "Sm(SeO3)Cl", "space_group": "Pnma", "property": "lattice thermal conductivity", "of": {"temperature_K": 300}, "method": {"name": "the phonons' Boltzmann equation with three-phonon, four-phonon and isotope scattering, and wave-like tunnelling between branches, on forces from r²SCAN", "program": "Our DFT code, phono3py 4.13 and FourPhonon 1.3, with our own scripts for the force constants", "known_error": "In our test of r²SCAN near 300 K on 44 crystals that are bonded in three dimensions, it lay typically 13% above single crystals' measured values and 50% above polycrystals', and one in ten was off by a factor of 2."}, "notes": ["The crystal is taken as perfectly ordered, and any mixing of its elements on one kind of site, as in a solid solution, would usually lower the conductivity, and greatly if their masses differ widely.", "The conductivity is a mean over directions, for the perfect lattice as it is at 0 K, whether or not that survives to this temperature.", "The force constants were fitted to the forces in 58 randomly displaced supercells, with Born charges found by perturbation theory in our DFT code with r²SCAN.", "The strongest bonds set the cubic forces' share, which says little of a loosely held atom.", "The carriers' medians are weighted by the heat that each mode carries, and that of the free path needn't be the product of the other two. These medians follow whichever modes still carry the heat, so more scattering can raise them.", "The carriers' speed along a direction is only its part that way, and the figures that name no direction are of the mean.", "Branches are counted from the lowest at each wavevector.", "The phonons' mesh has 245 wavevectors, and a listed mode's share of the heat is that of all its equivalent wavevectors together. The modes nearest Γ also stand for the longer waves that the mesh misses, so their shares, and those of the lowest frequencies, depend on the mesh. The four-phonon rates are sampled at random, so the lifetime and share of a mode that is scattered mostly that way can be far off.", "Tunnelling between branches is in the conductivity, and is left out of the shares of the heat and of the medians.", "The 4f levels of Sm, which scatter phonons and hold heat in a real crystal, are left out.", "An element's sites are numbered in the order in which the structure lists them.", "Wavevectors q are in the reciprocal axes of the conventional cell.", "Our tests of these vibrations against measurement had no crystal with a partly filled 4f shell in the core.", "The remaining notes are on the crystal's structure and ground state.", "Sm is calculated as trivalent, with its 4f electrons held in the core, so their moment and levels are left out. Its PAW file is pslibrary's, regenerated with an added f projector that was set by agreement with VASP.", "Sm's empty 4f level may really lie below the conduction band, and narrow the gap.", "The gap in r²SCAN is usually too narrow, unless a real 4f level lies inside it."], "structure": {"cell": {"a": 7.38, "b": 7.104, "c": 8.974}, "sites": [["Sm", "4c", 0.1087, 0.25, 0.0382], ["Se", "4c", 0.213, 0.25, 0.6308], ["Cl", "4c", 0.4438, 0.25, 0.1823], ["O", "4c", 0.2519, 0.25, 0.8145], ["O", "8d", 0.143, 0.5754, 0.0688]], "relaxed_in": "r²SCAN", "starting_structure": "a calculated one from the Materials Project"}, "values": {"conductivity_W_per_m_K": 1.7, "conductivity_by_axis_W_per_m_K": {"a": 0.89, "b": 2.6, "c": 1.5}, "isotopically_pure_conductivity_W_per_m_K": 1.7, "conductivity_in_100_nm_grains_W_per_m_K": 1.4, "conductivity_by_axis_within_one_100_nm_grain_W_per_m_K": {"a": 0.75, "b": 2.2, "c": 1.3}, "frequency_below_which_heat_is_carried_in_100_nm_grains_cm-1": {"50%": 44, "90%": 193}, "percent_of_heat_by_the_lowest_three_branches_in_100_nm_grains": 58, "lattice_thermal_diffusivity_mm2_per_s": 0.98, "isochoric_heat_capacity_MJ_per_m3_K": 1.72, "heat_carriers": {"median_free_path_nm": 16, "median_speed_km_per_s": 2.2, "median_lifetime_ps": 6.3, "percent_of_heat_capacity_that_carries_half_the_heat": 1.1}, "heat_carriers_along_the_best_direction": {"median_speed_km_per_s": 2.3, "median_lifetime_ps": 4.9, "percent_of_heat_capacity_that_carries_half_the_heat": 0.61}, "heat_carriers_along_the_worst_direction": {"median_speed_km_per_s": 1.5, "median_lifetime_ps": 8.6, "percent_of_heat_capacity_that_carries_half_the_heat": 0.33}, "frequency_below_which_heat_is_carried_cm-1": {"50%": 41, "90%": 169}, "percent_of_heat_by_frequency_cm-1": {"0 to 50": 71, "50 to 100": 11, "100 to 150": 6, "150 to 200": 4, "200 to 250": 2, "250 to 300": 1, "300 to 350": 0, "over 350": 5}, "percent_of_heat_by_branch": {"1": 19, "2": 27, "3": 18, "4": 8, "5": 1, "6": 1, "7 to 72": 26}, "modes_that_carry_the_most_heat": [{"branch": 2, "at": "q = (0, 1/7, 0)", "equivalent_wavevectors": 2, "frequency_cm-1": 13, "speed_km_per_s": 1.9, "lifetime_ps": 98, "percent_of_heat": 3.1}, {"branch": 3, "at": "q = (1/7, 1/7, 0)", "equivalent_wavevectors": 4, "frequency_cm-1": 40, "speed_km_per_s": 5.3, "lifetime_ps": 7.2, "percent_of_heat": 3.1}, {"branch": 3, "at": "q = (0, 1/7, 0)", "equivalent_wavevectors": 2, "frequency_cm-1": 40, "speed_km_per_s": 5.5, "lifetime_ps": 11, "percent_of_heat": 3.0}, {"branch": 2, "at": "q = (1/7, 0, 1/5)", "equivalent_wavevectors": 4, "frequency_cm-1": 18, "speed_km_per_s": 2.3, "lifetime_ps": 30, "percent_of_heat": 2.6}, {"branch": 2, "at": "q = (2/7, 1/7, 1/5)", "equivalent_wavevectors": 8, "frequency_cm-1": 41, "speed_km_per_s": 4.1, "lifetime_ps": 6.4, "percent_of_heat": 2.6}, {"branch": 1, "at": "q = (1/7, 1/7, 1/5)", "equivalent_wavevectors": 8, "frequency_cm-1": 20, "speed_km_per_s": 2.0, "lifetime_ps": 20, "percent_of_heat": 2.3}, {"branch": 2, "at": "q = (1/7, 1/7, 1/5)", "equivalent_wavevectors": 8, "frequency_cm-1": 38, "speed_km_per_s": 3.2, "lifetime_ps": 7.4, "percent_of_heat": 2.1}, {"branch": 3, "at": "q = (0, 1/7, 1/5)", "equivalent_wavevectors": 4, "frequency_cm-1": 44, "speed_km_per_s": 4.1, "lifetime_ps": 7.3, "percent_of_heat": 2.0}], "heat_capacity_weighted_anharmonic_linewidth_percent_of_frequency": 3.8, "that_linewidth_without_four_phonon_scattering_percent": 2.5, "cubic_forces_at_classical_thermal_displacements_percent_of_harmonic": 16, "four_phonon_percent_of_heat_carrying_phonons_scattering": 26, "tunnelling_percent_of_conductivity": 16}, "ground_state": {"method": "r²SCAN", "program": "our DFT code", "energy_above_hull_meV_per_atom": 0, "magnetic_order_without_4f_moments": "none"}, "notes_on_the_results": {"notes": ["The conductivity would be 37% higher without four-phonon scattering, and unchanged in the relaxation-time approximation.", "Our own correction for the longest sound waves, which phono3py's mesh samples poorly, gives 11% of the conductivity.", "The grains' walls are taken to scatter every phonon. The conductivity in grains includes 0.27 W/(m K) of tunnelling, which was calculated again with the walls' scattering added to the modes' widths. The values by axis within one grain include tunnelling.", "Tunnelling isn't calculated again for the mean values without four-phonon scattering and with one isotope of each element, but is held at 0.27 W/(m K).", "By the fitted force constants, the lowest optical mode at Γ is 36 cm⁻¹, moving the atoms mostly along b, with 44% of its kinetic energy on Sm, 36% on Se and 14% on O (13% on O2); and the lowest mode of the waves that double the cell, at q = (1/2, 0, 0), is 23 cm⁻¹, moving the atoms mostly along b, with 46% of its kinetic energy on Sm, 26% on Se, 14% on O (12% on O2) and 14% on Cl. Under 40 cm⁻¹ the fit can be off by tens of cm⁻¹, and can hide a weak instability. A mode can be low because its atoms are heavy, so these shares needn't show which atom is held most loosely.", "A separate calculation of its harmonic spectrum, by frozen waves, found no imaginary mode at its own wavevectors."]}, "run_times": {"this_property": ["Drawing of randomly displaced supercells: 2 s on 4 vCPUs (AMD EPYC).", "Our DFT code, r²SCAN single point, 62 runs: from 9 s (72 atoms, 4 k-points) to 40 s (120 atoms, 6 k-points) on 16 vCPUs (AMD EPYC), summing to 20 min.", "Our DFT code, r²SCAN DFPT permittivity and Born charges with their ground state (24 atoms, 24 k-points, 32-point k-mesh for the field's response in a reduced basis): 3.5 min on 16 vCPUs (AMD EPYC).", "phono3py and FourPhonon, phonon Boltzmann transport with three-phonon scattering and randomly sampled four-phonon processes, after a fit of force constants to given forces (24 atoms, 245 three-phonon q-points): 5.0 min on 16 vCPUs (Intel Xeon).", "Together these used 7.7 vCPU-hours."]}}